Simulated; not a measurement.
{"material": "Hf0.75Zr0.25O2 with Ti on 3.12% of the cation sites, stress-free", "series": ["Fluorite oxides with 1 Ti on cation sites, in a cell of 32 formula units, stress-free: the host changes", "Hf0.75Zr0.25O2 with 1 X on cation sites, in a cell of 32 formula units, stress-free: the element X changes", "Hf0.75Zr0.25O2 with n Ti on cation sites, in a cell of 32 formula units, stress-free: the number n changes"], "method": "Plane-wave PAW DFT in our DFT code, with static nuclei, in a neutral periodic cell of 32 formula units, Hf23Zr8TiO64. Structures were searched with the learned potential PET-MAD, which also proposed the steps, and relaxed on r²SCAN+rVV10's forces at the k-point (¼, ¼, ¼). Values in r²SCAN, PBEsol and LDA are each relaxed again in that functional, on its own lattice, and HSE06's are single points on the r²SCAN+rVV10 structures. Energies, gaps and charges are taken on four k-points that include Γ, after a search for lower electronic states, which also tries spin in the main method, and in the others if the gap is narrow. A gap is between the last filled and the first empty level there, a defect's included. The smooth cutoff is centred at 570 eV, or 510 eV in HSE06. The cell's edges are free and its angles held. The polar phase's long axis is a, its polar and spacer layers alternate along b, and its polar axis is c. Space groups are those of the pure oxides. The starting state was tested for a plateau by relaxing its atoms further, towards 0.001 eV/Å, and then its cell if they moved, and any fall of over 0.5 meV per formula unit was kept. The reversed states and any minimum on a route weren't tested so. The cations are in one fixed quasi-random arrangement. Coordinations are Hoppe's effective ones, with their weighted bond lengths. The dopants' and vacancies' sites aren't searched again in the reversed state, so it can differ in energy. Uniform reversal is a climbing elastic band on which the rows of anions along c are held in step, as is the ions' net shift along a and b. The atoms are otherwise free. A barrier is its top over the starting state. That top wasn't tested for a second unstable direction, so a lower way may lie beside it. The polarisation is half the charge that a reversal moves along c, by Berry phases. Those phases, and the images' and the reversed state's energies, are at (¼, ¼, ¼). The steepest slope is the field along c at which the band's own path would run downhill throughout. Nothing is relaxed in a field, so it only estimates the intrinsic coercive field. Real films switch by nuclei and moving walls, at lower fields. The free path holds no atoms, and its barrier depends on the cell's size. It was searched with PET-MAD, on which its way between the saddles rests. The other methods have only the saddle that is highest in the main one.", "known_errors": ["The checks against measurements give mean differences, for r²SCAN+rVV10 unless another method is named. Our marks were set beforehand. A value's is in brackets, and changes between compositions or stresses have to be within 50% of their size, with 80% going the right way.", "The polarisation by the tetragonal route, against spontaneous ones inferred from Y-doped HfO2 films: 12% off on 3 values (mark 20%). This met our marks.", "That polarisation, against √3 times the remanent one of (111) HfO2 films with Ce, Y or Zr: 2.1 times as large on 5 values (mark 20%); the changes are 46% off; 2 of 2 go the right way. This missed our marks. A remanent value counts only the part of a film that is polar and switches.", "The steepest slope of a uniform reversal's energy against its polarisation, on the route where it's least, against the coercive fields along c of (111) HfO2 films with Ce, Y or Zr: 7.7 times as large on 5 values (mark 50%). This missed our marks. Films switch by nuclei and moving walls.", "Barriers have no measured values. Other dopants weren't checked, nor the effects of vacancies or strain.", "VASP's r²SCAN+rVV10 differs by 4% on 22 barriers (of 74 meV per formula unit on average).", "In undoped crystals, on 24 barriers (of 106 meV per formula unit on average), the differences from the RPA are 5% for r²SCAN+rVV10, 7% for r²SCAN, 5% for PBEsol, 9% for LDA and 12% for HSE06.", "The free path is searched twice, the second time harder, and the lower sound one is kept. ", "Our DFT code warns that the Berry phases' mesh is coarse, but 2×2×4 k-points changed 15 polarisations by 0.3% at most.", "Another quasi-random arrangement of the dopants changed 48 uniform barriers by 11% on average, and 37 meV per formula unit at most."], "starting_state": {"r²SCAN+rVV10": {"a_b_c_A": [5.236, 5.02, 5.046], "volume_per_cation_site_A3": 33.16, "by_element": {"Ti": {"coordination": 6.1, "bond_A": 2.027, "bader_charge_e": 2.36}, "Hf": {"coordination": 6.8, "bond_A": 2.131, "bader_charge_e": 2.73}, "Zr": {"coordination": 6.8, "bond_A": 2.143, "bader_charge_e": 2.69}, "O": {"coordination": 3.4, "bond_A": 2.129, "bader_charge_e": -1.35}}, "mean_anion_shifts_from_fluorite_A": {"tetragonal_along_a": 0.355, "polar_along_c": 0.285, "antipolar_along_c": 0.284}}, "gap_eV": {"r²SCAN+rVV10": 3.37, "HSE06": 4.66}}, "uniform_reversal": {"by the tetragonal structure": {"motion": "The threefold oxygens go back through their fluorite sites, and the same layers end polar.", "barrier_meV_per_formula_unit": {"r²SCAN+rVV10": 65.8, "r²SCAN": 63.4, "PBEsol": 62.6, "LDA": 63.0, "HSE06": 60.4}, "polarisation_uC_per_cm2": {"r²SCAN+rVV10": 53.7, "r²SCAN": 51.6, "PBEsol": 54.4, "LDA": 57.1}, "steepest_slope_as_a_field_there_and_back_MV_per_cm": {"r²SCAN+rVV10": [15.8, 15.8], "r²SCAN": [15.0, 14.8], "PBEsol": [15.0, 14.9], "LDA": [15.9, 15.8]}, "reversed_state's_energy_meV_per_formula_unit": {"r²SCAN+rVV10": -0.7, "r²SCAN": -0.8, "PBEsol": -0.7, "LDA": -0.6}, "r²SCAN+rVV10": {"tetragonal_minimum": "yes", "anions'_mean_travel_against_the_cations_A": 0.569, "effective_charge_of_an_anion_over_that_travel_e": -1.95, "images": {"charge_switched_uC_per_cm2": [0.0, 7.4, 14.5, 22.6, 33.8, 40.9, 53.8, 67.0, 73.9, 85.2, 93.2, 100.1, 107.4], "energy_meV_per_formula_unit": [0.0, 8.7, 29.3, 53.8, 65.8, 63.3, 58.9, 63.2, 65.2, 52.5, 28.9, 8.2, -0.7], "largest_force_left_eV_per_A": 0.04}}, "top": {"r²SCAN+rVV10": {"a_b_c_A": [5.21, 5.053, 5.058], "volume_per_cation_site_A3": 33.29, "by_element": {"Ti": {"coordination": 4.2, "bond_A": 1.901, "bader_charge_e": 2.34}, "Hf": {"coordination": 6.3, "bond_A": 2.123, "bader_charge_e": 2.74}, "Zr": {"coordination": 6.4, "bond_A": 2.14, "bader_charge_e": 2.7}, "O": {"coordination": 3.1, "bond_A": 2.119, "bader_charge_e": -1.36}}, "mean_anion_shifts_from_fluorite_A": {"tetragonal_along_a": 0.301, "polar_along_c": 0.099, "antipolar_along_c": 0.068}}, "gap_eV": {"r²SCAN+rVV10": 3.75, "HSE06": 5.04}}}, "with the layers changing roles": {"motion": "The spacer layers turn polar as the polar ones turn into spacers. Halfway is the Pbcn structure, or the tetragonal one where the antipolar shift vanishes.", "barrier_meV_per_formula_unit": {"r²SCAN+rVV10": 83.8, "r²SCAN": 56.2, "PBEsol": 83.2, "LDA": 129.0, "HSE06": 41.9}, "HSE06_along_the_band": {"about": "The r²SCAN+rVV10 top is image 8, where the start is 0. HSE06 was run on each inner image whose r²SCAN+rVV10 energy over the start is positive and exceeds 80% of HSE06's at that top, and its highest counts as its top. Its own path wasn't relaxed.", "energy_by_image_meV_per_formula_unit": {"2": 27.6, "3": 41.6, "4": 37.6, "5": 14.0, "6": -3.0, "7": 14.3, "8": 38.2, "9": 41.9, "10": 27.4}}, "another_way": "In r²SCAN+rVV10 this band keeps an antipolar shift halfway, as the Pbcn structure does. A second band to the same state, begun by the tetragonal structure, has a barrier of 69.3 meV per formula unit. So this route's other values aren't for the lowest way to that state.", "polarisation_uC_per_cm2": {"r²SCAN+rVV10": 53.9, "r²SCAN": 51.6, "PBEsol": 54.5, "LDA": 57.2}, "steepest_slope_as_a_field_there_and_back_MV_per_cm": {"r²SCAN+rVV10": [15.4, 15.7], "r²SCAN": [14.0, 13.8], "PBEsol": [15.0, 15.5], "LDA": [20.2, 20.5]}, "reversed_state's_energy_meV_per_formula_unit": {"r²SCAN+rVV10": -0.6, "r²SCAN": -0.7, "PBEsol": -0.5, "LDA": -0.4}, "antipolar_shift_near_halfway_A": {"r²SCAN+rVV10": 0.39, "r²SCAN": 0.4, "PBEsol": 0.39, "LDA": 0.38}, "r²SCAN+rVV10": {"anions'_mean_travel_against_the_cations_A": 0.571, "effective_charge_of_an_anion_over_that_travel_e": -1.96, "images": {"charge_switched_uC_per_cm2": [0.0, 10.3, 21.6, 31.6, 39.7, 48.7, 53.9, 59.0, 68.1, 76.2, 86.2, 97.5, 107.9], "energy_meV_per_formula_unit": [0.0, 14.3, 48.4, 75.0, 83.4, 74.4, 67.0, 74.7, 84.0, 75.6, 48.4, 13.8, -0.6], "largest_force_left_eV_per_A": 0.03}}, "top": {"r²SCAN+rVV10": {"a_b_c_A": [5.519, 4.994, 5.122], "volume_per_cation_site_A3": 35.29, "by_element": {"Ti": {"coordination": 5.5, "bond_A": 1.968, "bader_charge_e": 2.38}, "Hf": {"coordination": 5.8, "bond_A": 2.083, "bader_charge_e": 2.74}, "Zr": {"coordination": 5.8, "bond_A": 2.1, "bader_charge_e": 2.7}, "O": {"coordination": 2.9, "bond_A": 2.083, "bader_charge_e": -1.36}}, "mean_anion_shifts_from_fluorite_A": {"tetragonal_along_a": 0.489, "polar_along_c": -0.084, "antipolar_along_c": 0.315}}, "gap_eV": {"r²SCAN+rVV10": 3.89, "HSE06": 5.19}}}, "across the cation planes": {"motion": "The threefold oxygens go on through a plane of cations, by the Pbcm structure. That moves charge the opposite way to the other two routes.", "barrier_meV_per_formula_unit": {"r²SCAN+rVV10": 149.9, "r²SCAN": 163.3, "PBEsol": 152.9, "LDA": 149.0, "HSE06": 181.4}, "polarisation_uC_per_cm2": {"r²SCAN+rVV10": 68.1, "r²SCAN": 69.6, "PBEsol": 67.6, "LDA": 67.1}, "steepest_slope_as_a_field_there_and_back_MV_per_cm": {"r²SCAN+rVV10": [15.8, 15.9], "r²SCAN": [16.6, 16.7], "PBEsol": [16.3, 16.3], "LDA": [16.7, 16.8]}, "reversed_state's_energy_meV_per_formula_unit": {"r²SCAN+rVV10": -0.4, "r²SCAN": -0.4, "PBEsol": -0.4, "LDA": -0.4}, "r²SCAN+rVV10": {"anions'_mean_travel_against_the_cations_A": 0.692, "effective_charge_of_an_anion_over_that_travel_e": -2.04, "images": {"charge_switched_uC_per_cm2": [0.0, 8.6, 19.9, 34.6, 51.1, 68.1, 85.4, 101.9, 116.5, 127.7, 136.3], "energy_meV_per_formula_unit": [0.0, 9.8, 41.4, 89.1, 132.5, 149.8, 132.0, 88.3, 40.7, 9.3, -0.4], "largest_force_left_eV_per_A": 0.04}}, "top": {"r²SCAN+rVV10": {"a_b_c_A": [5.262, 4.971, 4.946], "volume_per_cation_site_A3": 32.35, "by_element": {"Ti": {"coordination": 5.6, "bond_A": 1.98, "bader_charge_e": 2.34}, "Hf": {"coordination": 6.1, "bond_A": 2.112, "bader_charge_e": 2.72}, "Zr": {"coordination": 6.2, "bond_A": 2.128, "bader_charge_e": 2.68}, "O": {"coordination": 3.0, "bond_A": 2.097, "bader_charge_e": -1.35}}, "mean_anion_shifts_from_fluorite_A": {"tetragonal_along_a": 0.368, "polar_along_c": 0.619, "antipolar_along_c": 0.618}}, "gap_eV": {"r²SCAN+rVV10": 3.58, "HSE06": 4.77}}}}, "easiest_uniform_route": {"r²SCAN+rVV10": "by the tetragonal structure", "r²SCAN": "with the layers changing roles", "PBEsol": "by the tetragonal structure", "HSE06": "with the layers changing roles", "note": "r²SCAN+rVV10 counts the second band with the layers changing roles. The other methods have only the first bands."}, "lowest_free_path_found": {"search": "PET-MAD relaxed 14 paths, towards 3 reversed states. The one that was kept, by its r²SCAN+rVV10 top, began as the route across the cation planes, taken by single rows of oxygen. It has 5 high summits in PET-MAD, of which r²SCAN+rVV10 refined 1. No path began from the second, lower band with the layers changing roles, which might have led to a lower one.", "barrier_meV_per_formula_unit": {"r²SCAN+rVV10": 57.3, "PBEsol": 56.4, "LDA": 55.5}, "PET-MAD": {"deepest_well_on_the_way_under_both_polar_states_meV_per_formula_unit": 13}, "r²SCAN+rVV10": {"barrier_eV_per_cell": 1.83, "barrier_over_the_lowest_uniform_one": 0.87, "rows_of_oxygen_at_the_top": {"under a fifth of the way": 0, "on their way": 3, "over four fifths of the way": 5}}, "top": {"r²SCAN+rVV10": {"a_b_c_A": [5.227, 4.994, 5.036], "volume_per_cation_site_A3": 32.87, "by_element": {"Ti": {"coordination": 6.3, "bond_A": 2.035, "bader_charge_e": 2.35}, "Hf": {"coordination": 6.7, "bond_A": 2.129, "bader_charge_e": 2.73}, "Zr": {"coordination": 6.7, "bond_A": 2.142, "bader_charge_e": 2.69}, "O": {"coordination": 3.4, "bond_A": 2.125, "bader_charge_e": -1.35}}, "mean_anion_shifts_from_fluorite_A": {"tetragonal_along_a": 0.319, "polar_along_c": 0.815, "antipolar_along_c": 0.812}}, "gap_eV": {"r²SCAN+rVV10": 3.48, "HSE06": 4.75}}}, "changes": {"from": "Hf0.75Zr0.25O2, stress-free", "the barrier to uniform reversal by the tetragonal structure, in meV per formula unit": {"r²SCAN+rVV10": -7.6, "r²SCAN": -9.1, "PBEsol": -6.5, "LDA": -4.3, "HSE06": -9.3, "methods_agree_on_the_sign": "yes"}, "the barrier to uniform reversal with the layers changing roles, in meV per formula unit": {"r²SCAN+rVV10": -10.8, "r²SCAN": -10.7, "PBEsol": -9.8, "LDA": -9.9, "HSE06": -11.0, "methods_agree_on_the_sign": "yes"}, "the barrier to uniform reversal across the cation planes, in meV per formula unit": {"r²SCAN+rVV10": -7.9, "r²SCAN": -8.3, "PBEsol": -8.4, "LDA": -8.1, "HSE06": -9.3, "methods_agree_on_the_sign": "yes"}, "the barrier on the lowest free path found, in meV per formula unit": {"r²SCAN+rVV10": -1.4, "r²SCAN": -1.0, "PBEsol": -1.7, "LDA": -2.2, "methods_agree_on_the_sign": "too close to tell"}, "the polarisation that reverses by the tetragonal structure, in μC/cm²": {"r²SCAN+rVV10": -0.1, "r²SCAN": -0.5, "PBEsol": 0.0, "LDA": 0.4, "methods_agree_on_the_sign": "no"}, "the polarisation that reverses across the cation planes, in μC/cm²": {"r²SCAN+rVV10": 0.3, "r²SCAN": 0.7, "PBEsol": 0.3, "LDA": 0.0, "methods_agree_on_the_sign": "too close to tell"}}, "r²SCAN+rVV10_structure_at_the_top_by_the_tetragonal_structure": {"cell_A": [[10.419, 0.0, 0.0], [0.0, 10.106, 0.0], [0.0, 0.0, 10.116]], "fractional_positions": {"Ti": "0.0077 0.0001 0.0141", "Hf": "0.0039 0.0020 0.5123; 0.9941 0.2469 0.7668; 0.0035 0.5023 0.5125; 0.9950 0.7499 0.2616; 0.2446 0.0000 0.7628; 0.2567 0.2465 0.0145; 0.2525 0.2482 0.5147; 0.2406 0.4999 0.7622; 0.2521 0.7487 0.5119; 0.5057 0.0032 0.0103; 0.4954 0.2501 0.2633; 0.4933 0.2519 0.7594; 0.5058 0.5030 0.0106; 0.5050 0.5039 0.5118; 0.4940 0.7469 0.2627; 0.4940 0.7466 0.7591; 0.7421 0.9995 0.2611; 0.7427 0.0081 0.7604; 0.7512 0.2497 0.0082; 0.7587 0.2476 0.5091; 0.7474 0.5057 0.7619; 0.7519 0.7510 0.0152; 0.7582 0.7490 0.5138", "Zr": "0.9960 0.2424 0.2586; 0.0036 0.5007 0.0144; 0.9981 0.7531 0.7681; 0.2480 0.0027 0.2635; 0.2452 0.5022 0.2645; 0.2563 0.7459 0.0106; 0.5039 0.0028 0.5126; 0.7465 0.5001 0.2621", "O": "0.1520 0.1380 0.1483; 0.1028 0.1320 0.3969; 0.1476 0.1361 0.6494; 0.0944 0.1183 0.8987; 0.0930 0.3872 0.1537; 0.1579 0.3861 0.4060; 0.0890 0.3874 0.6543; 0.1551 0.3715 0.8973; 0.1473 0.6373 0.1440; 0.1009 0.6315 0.3921; 0.1484 0.6337 0.6420; 0.1030 0.6222 0.8895; 0.0858 0.8925 0.1445; 0.1548 0.8815 0.3963; 0.0940 0.8867 0.6483; 0.1580 0.8723 0.8923; 0.4019 0.1185 0.1416; 0.3521 0.1224 0.3920; 0.3964 0.1193 0.6422; 0.3483 0.1142 0.8936; 0.3423 0.3640 0.1542; 0.4071 0.3678 0.4032; 0.3407 0.3647 0.6544; 0.4082 0.3618 0.9059; 0.3991 0.6174 0.1409; 0.3524 0.6223 0.3908; 0.3966 0.6183 0.6393; 0.3527 0.6139 0.8897; 0.3401 0.8639 0.1524; 0.4059 0.8680 0.4004; 0.3426 0.8655 0.6512; 0.4113 0.8631 0.9026; 0.6513 0.1293 0.1370; 0.6030 0.1308 0.3876; 0.6468 0.1370 0.6382; 0.5981 0.1362 0.8889; 0.5928 0.3830 0.1506; 0.6567 0.3840 0.4035; 0.5900 0.3919 0.6560; 0.6579 0.3915 0.9035; 0.6475 0.6298 0.1399; 0.6026 0.6323 0.3908; 0.6482 0.6356 0.6415; 0.6013 0.6372 0.8919; 0.5896 0.8841 0.1529; 0.6583 0.8853 0.4056; 0.5914 0.8893 0.6573; 0.6641 0.8943 0.9081; 0.9045 0.1058 0.1292; 0.8530 0.1182 0.3828; 0.8979 0.1209 0.6347; 0.8465 0.1324 0.8788; 0.8427 0.3561 0.1547; 0.9084 0.3637 0.4035; 0.8402 0.3650 0.6539; 0.9041 0.3727 0.9012; 0.8981 0.6145 0.1414; 0.8523 0.6189 0.3906; 0.8992 0.6207 0.6405; 0.8512 0.6310 0.8878; 0.8356 0.8522 0.1671; 0.9091 0.8628 0.4090; 0.8424 0.8661 0.6601; 0.9147 0.8774 0.9165"}}, "run_times": ["tighter r²SCAN+rVV10 relaxations of the phases in our DFT code, 5 runs (96 atoms): 62 to 94 s each on 8 vCPUs (AMD EPYC 9755).", "one route's r²SCAN+rVV10 relaxations and elastic bands in our DFT code, with starts and steps from PET-MAD, 4 runs (96 atoms): 602 to 1,184 s each on 8 vCPUs (AMD EPYC 9755).", "a search for paths with PET-MAD, and its r²SCAN+rVV10 saddles in our DFT code, 2 runs (96 atoms): 1,020 to 1,479 s each on 16 vCPUs (Intel Xeon 6975P-C).", "r²SCAN+rVV10 single points in our DFT code, with a search for lower electronic states and Bader charges (96 atoms): 2,268 s on 8 vCPUs (AMD EPYC 9755).", "the phases, bands and saddle relaxed again in r²SCAN, in our DFT code, with steps from PET-MAD (96 atoms): 1,914 s on 8 vCPUs (AMD EPYC 9755).", "tighter r²SCAN relaxations of the phases in our DFT code (96 atoms): 450 s on 8 vCPUs (AMD EPYC 9755).", "r²SCAN single points in our DFT code, with a search for lower electronic states (96 atoms): 1,061 s on 8 vCPUs (AMD EPYC 9755).", "the phases, bands and saddle relaxed again in PBEsol, in our DFT code, with steps from PET-MAD (96 atoms): 1,067 s on 8 vCPUs (AMD EPYC 9755).", "tighter PBEsol relaxations of the phases in our DFT code (96 atoms): 252 s on 8 vCPUs (AMD EPYC 9755).", "PBEsol single points in our DFT code, with a search for lower electronic states (96 atoms): 282 s on 8 vCPUs (AMD EPYC 9755).", "the phases, bands and saddle relaxed again in LDA, in our DFT code, with steps from PET-MAD (96 atoms): 1,903 s on 8 vCPUs (AMD EPYC 9755).", "tighter LDA relaxations of the phases in our DFT code (96 atoms): 246 s on 8 vCPUs (AMD EPYC 9755).", "LDA single points in our DFT code, with a search for lower electronic states (96 atoms): 217 s on 8 vCPUs (AMD EPYC 9755).", "HSE06 single points in our DFT code, with a search for lower electronic states, 2 runs (96 atoms): 83 to 89 s each on one H100.", "r²SCAN+rVV10 single points in our DFT code, with a search for lower electronic states and Berry phases (96 atoms): 2,214 s on 8 vCPUs (AMD EPYC 9755).", "r²SCAN single points in our DFT code, with a search for lower electronic states and Berry phases (96 atoms): 2,282 s on 8 vCPUs (AMD EPYC 9755).", "PBEsol single points in our DFT code, with a search for lower electronic states and Berry phases (96 atoms): 710 s on 8 vCPUs (AMD EPYC 9755).", "LDA single points in our DFT code, with a search for lower electronic states and Berry phases (96 atoms): 727 s on 8 vCPUs (AMD EPYC 9755).", "r²SCAN+rVV10 single points in our DFT code, with a search for lower electronic states (96 atoms): 208 s on 8 vCPUs (AMD EPYC 9755)."]}